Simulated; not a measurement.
{"formula": "Y5Co2Si", "space_group": "I4/mcm", "property": "altermagnetism and spin splitting", "method": {"name": "r²SCAN", "program": "dft", "known_error": "Its classing of a given order agreed with a second analysis for all 137 antiferromagnets in our tests, so it is as sure as the calculated order and structure."}, "notes": ["The remaining notes are on the crystal's structure and ground state.", "r²SCAN puts the magnetic metals Cr, Fe and Co too low in energy beside many of their compounds, so one that has been made can seem unstable, most of all where that element is among its competing phases.", "r²SCAN can give a metal moments that are too large, or that the real one lacks, and can choose the wrong order."], "values": {"is_altermagnet": false, "largest_spin_moment_within_a_sphere_μB": 1.37, "best_other_order_less_best_altermagnet_meV_per_magnetic_atom": -60}, "structure": {"cell": {"a": 7.419, "c": 13.709}, "sites": [["Y", "4c", 0, 0, 0], ["Y", "16l", 0.1701, 0.6701, 0.1419], ["Co", "8h", 0.393, 0.893, 0], ["Si", "4a", 0, 0, 0.25]], "relaxed_in": "r²SCAN", "starting_structure": "a calculated one from the Alexandria database"}, "ground_state": {"method": "r²SCAN", "program": "dft", "energy_above_hull_meV_per_atom": 52, "magnetic_order": "antiferromagnetic"}, "notes_on_the_results": {"notes": ["In the calculated order, spins are parallel out to 2.24 Å, and opposed in half of the Co–Co pairs at 4.27 Å and in all at 6.04 Å. The real crystal's pattern can be another.", "It isn't an altermagnet, since a translation takes one spin's atoms to the other's, which makes the two spins' bands the same at every k-point. Of the orders that were searched, the best altermagnet lies 60 meV per Co higher. That compares the best order of each sort on the structure and k-points of the search's rougher runs, and so leaves out what each gains by relaxing."]}}